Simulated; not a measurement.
{"material": "amorphous SiO₂/largely crystalline HfO₂ with an oxide layer of 50% Al and 50% Ta, at 10.9×10¹⁴ cations/cm²", "family": "thinner and thicker dipole layers between amorphous silica and largely crystalline hafnia", "design": {"dopant": "Ta", "codopant": "Al", "share": 50, "cations": 12}, "added_cations_1e14_per_cm2": {"Al": 5.44, "Ta": 5.44}, "method": "Learned potentials made this structure. NEP89 quenched the two films, and PET-MAD relaxed them, and then, with every mass set to 25 u, melted the middle of the stack at 5000 K, held it at 3200 K for 4.5 ps, cooled it to 1400 K in 9 ps and then to 100 K, and relaxed it. r²SCAN at 500 eV (PAW, Γ point, dipole correction) then relaxed it for up to 12 steps, towards 0.12 eV/Å. Atoms tagged 0 stayed where the potentials put them, and those tagged 2 moved as one body. The undoped stacks' and crystalline oxides' values were calculated beforehand in the DFT code, with the same PAW files. A threshold shift is the vacuum step of a blank, which is the same stack with a layer of HfO₂, less this stack's. The blank's layer has as many cations as this one. What HSE06 adds to the blank is taken from a blank with eight. No cell was tested for whether bonds still join the silica to the hafnia.", "check_against_measurements": "At this dose the method failed its check. With La, Al and Y, mean shifts from the blank were 0.37 V off, where predicting no shift gives 0.29, though the three came out in the measured order. From the stack with no layer, which wasn't the check's zero, they were 0.20 V off. The measured values were interpolated or scaled from other doses, and the other elements and quantities are unchecked at this one. Measured with Al alone, in other stacks: +40 mV for each 10¹⁴/cm² (Suarez-Segovia et al., IEEE Electron Device Letters), and +0.12 V for 0.56 nm of its oxide (Zheng et al., IEEE Transactions on Electron Devices, 2022). Measured with Ta alone, in other stacks: about +0.1 V from a cap of unknown dose (Sato et al., VLSI Symposium 2008).", "limits": "There is no silicon channel, gate metal or fixed charge, and the layer was put at the interface by hand. The potentials have no explicit long-range electrostatics. PET-MAD's energies favour large dipoles more than r²SCAN's do, so it probably exaggerates differences between layers. The slab's free faces can set its gap. The melt's height is fixed by an assumed volume for each oxide, which the added thickness mostly repeats.", "note": "This is one small glass. Its step scatters from glass to glass by 0.6 to 1.2 V, depending on the layer, so only the mean of many is a prediction. A state's shares are as the DFT code divides it among the atoms, and another division would give other shares.", "zero_of_the_shifts": "The blank only adds HfO₂ to HfO₂, which should shift nothing, yet its vacuum step lies 0.41 ± 0.05 V from that of the stack with no layer, for an unknown cause. So the zero of these shifts is unsure by about that much, and those from the blank were mostly more negative than the measured ones.", "threshold_shift_of_all_cells_V": {"mean": 0.024, "standard_error": 0.073, "cells": 128, "mean_from_the_stack_with_no_layer": 0.434}, "r2SCAN": {"vacuum_step_hafnia_less_silica_eV": -2.046, "slab_gap_eV": 4.145, "highest_filled_state_shares": {"O": 0.95, "Si": 0.02, "Hf": 0.01, "Ta": 0.0, "Al": 0.02}, "lowest_empty_state_shares": {"O": 0.36, "Si": 0.01, "Hf": 0.06, "Ta": 0.57, "Al": 0.01}, "threshold_shift_V": 0.155, "largest_force_left_eV_per_angstrom": 0.116, "dopants": {"Al": {"effective_coordination_number": 4.0, "oxygen_bond_angstrom": 1.78, "share_of_its_oxygens_on_Si": 0.23, "share_of_its_oxygens_on_Hf": 0.5}, "Ta": {"effective_coordination_number": 4.74, "oxygen_bond_angstrom": 1.922, "share_of_its_oxygens_on_Si": 0.18, "share_of_its_oxygens_on_Hf": 0.64}}, "Si_O_Si_bridges": 43, "oxygens_on_one_Si": 10, "O_O_bonds": 0}, "structure_from_the_learned_potentials": {"cell_angstrom": [10.5, 10.5, 30.0], "elements": "O Si O O O O O O Si Si O O O Si O O O Si O O Si O O O Si Si O Si Si Si Si O O O O O O Si Si O Si O Si O O O O O Si Si O O O Si O O O Si O O Si O Si O O Si Si O O O O O Hf O O O Hf O O O O O O O O O Hf O Hf O O O O O O O Hf O O O O O Hf O Hf O O O Hf O Hf Hf Hf O O O Hf O Hf Hf O O O Hf Hf O Hf O Hf O O Hf O O O Hf O Hf Hf Hf O Hf O O O O O Ta Al Al Al Ta Ta O O O O Ta O O O O Al O Al O Ta O Ta O O O O O O O Al O O O", "tags": "110000110001111101010001101100011000100010010101110001001001010101101000212111222211222212122122111221111212222212121111211221222122111112122111111111111111111111111111111111111111", "positions_angstrom": [[9.86, 3.989, 11.916], [0.815, 1.133, 9.181], [7.84, 9.416, 5.511], [8.157, 5.403, 7.301], [1.144, 0.239, 5.758], [3.814, 4.537, 5.499], [6.441, 8.788, 10.197], [6.596, 0.877, 9.591], [5.002, 1.686, 6.034], [2.759, 5.348, 6.461], [5.724, 2.92, 5.288], [3.121, 0.655, 12.192], [4.272, 10.157, 9.814], [3.036, 10.188, 10.889], [7.364, 4.719, 11.307], [6.05, 7.414, 12.451], [7.448, 3.324, 8.809], [8.954, 5.062, 11.165], [1.737, 1.59, 7.88], [2.196, 0.894, 14.878], [8.158, 5.497, 5.673], [0.932, 2.723, 5.56], [3.029, 6.828, 5.88], [9.31, 5.05, 9.591], [9.54, 8.094, 11.488], [9.995, 9.21, 8.564], [9.784, 8.453, 9.945], [0.68, 3.031, 11.758], [6.322, 9.556, 6.077], [4.019, 7.942, 6.495], [8.679, 4.283, 8.351], [5.399, 5.718, 9.802], [9.341, 6.514, 11.72], [1.177, 5.092, 6.36], [6.14, 9.698, 7.695], [0.122, 8.522, 5.515], [0.528, 2.118, 13.101], [4.744, 5.787, 8.357], [5.435, 4.437, 5.742], [9.903, 0.354, 8.613], [5.834, 4.522, 10.814], [5.652, 0.36, 5.417], [0.051, 3.935, 6.138], [4.959, 4.742, 12.16], [9.838, 3.474, 7.533], [5.363, 3.132, 10.104], [8.956, 8.503, 7.551], [1.714, 0.072, 10.035], [1.748, 8.31, 12.732], [6.198, 2.303, 8.96], [4.578, 7.365, 7.932], [5.369, 8.294, 5.664], [9.338, 4.465, 5.184], [6.678, 8.81, 11.811], [8.583, 6.984, 5.273], [2.973, 9.179, 6.405], [0.492, 2.299, 10.274], [1.333, 9.26, 6.362], [5.412, 1.902, 7.579], [2.071, 3.857, 11.829], [9.041, 8.372, 5.929], [2.822, 8.718, 11.592], [1.845, 1.586, 6.26], [8.255, 8.8, 12.096], [5.596, 4.886, 7.304], [3.43, 1.067, 13.763], [5.824, 9.971, 9.283], [3.397, 1.702, 5.851], [0.267, 8.715, 12.298], [3.217, 5.222, 8.044], [0.969, 8.95, 7.918], [6.674, 5.241, 5.044], [6.465, 7.72, 24.53], [1.715, 7.298, 20.024], [10.421, 5.982, 24.904], [1.216, 2.385, 20.854], [7.536, 3.372, 15.526], [9.222, 2.425, 21.386], [2.363, 9.478, 24.951], [5.168, 9.469, 24.9], [2.681, 4.222, 23.127], [10.462, 4.233, 22.94], [3.868, 9.517, 21.308], [6.523, 4.323, 17.124], [2.364, 5.972, 24.945], [7.937, 0.723, 23.139], [6.463, 0.721, 24.527], [7.609, 9.474, 24.956], [10.352, 4.016, 20.716], [10.468, 0.724, 22.943], [8.145, 7.551, 15.261], [10.413, 2.485, 24.894], [2.687, 0.723, 23.136], [8.866, 6.115, 17.538], [5.218, 7.714, 22.942], [7.94, 7.727, 23.146], [2.49, 9.63, 19.477], [1.817, 4.062, 14.757], [1.006, 0.696, 18.965], [5.211, 4.219, 22.934], [2.357, 2.477, 24.946], [6.959, 10.223, 15.355], [5.249, 7.855, 20.796], [9.196, 9.426, 21.353], [0.787, 2.404, 15.054], [10.47, 7.739, 22.951], [9.015, 0.582, 19.269], [7.934, 4.229, 23.134], [3.802, 5.972, 23.417], [7.604, 2.474, 24.945], [9.052, 5.977, 23.43], [1.214, 4.226, 24.523], [2.185, 2.551, 19.051], [5.217, 0.716, 22.939], [0.023, 8.436, 16.318], [5.166, 5.965, 24.896], [4.029, 7.655, 17.189], [9.637, 3.382, 18.968], [7.938, 9.405, 19.624], [7.209, 5.832, 18.44], [5.162, 2.472, 24.892], [3.511, 0.856, 19.472], [3.66, 6.052, 18.226], [1.219, 7.727, 24.534], [1.214, 0.726, 24.528], [4.08, 5.843, 21.053], [3.803, 9.473, 23.422], [7.609, 5.97, 24.954], [9.047, 2.478, 23.42], [7.569, 9.286, 17.635], [10.419, 9.485, 24.914], [3.798, 2.473, 23.416], [4.492, 2.495, 21.374], [6.307, 0.626, 19.155], [6.079, 7.078, 17.384], [9.754, 1.851, 17.72], [9.495, 3.087, 15.788], [6.459, 4.222, 24.522], [10.405, 0.776, 20.788], [9.056, 9.478, 23.434], [2.688, 7.725, 23.138], [5.06, 0.637, 20.801], [1.126, 9.539, 20.961], [9.734, 6.019, 21.172], [1.241, 2.661, 17.294], [5.044, 2.085, 17.238], [1.904, 8.962, 14.22], [6.163, 0.609, 17.259], [9.54, 6.98, 16.184], [4.894, 4.15, 20.857], [5.368, 3.554, 18.206], [1.77, 5.93, 14.697], [0.029, 7.801, 20.807], [0.059, 0.602, 16.137], [2.555, 6.977, 15.983], [10.485, 6.006, 15.121], [9.57, 8.136, 19.294], [5.521, 6.136, 13.755], [5.251, 7.5, 15.102], [3.869, 2.596, 13.69], [1.815, 6.708, 12.959], [3.788, 5.414, 14.09], [6.224, 0.545, 13.943], [5.091, 9.536, 16.945], [2.75, 5.849, 19.669], [4.167, 8.384, 19.181], [1.294, 9.67, 15.894], [6.825, 5.049, 14.433], [6.784, 8.452, 16.057], [6.411, 9.505, 21.016], [6.933, 7.245, 19.933], [2.427, 9.274, 17.392], [6.19, 10.169, 12.458], [4.598, 0.248, 14.448], [1.58, 4.557, 19.748], [6.25, 4.321, 19.679], [3.436, 4.026, 12.894], [7.74, 1.754, 17.018], [6.878, 2.136, 14.244], [3.928, 3.635, 19.202]]}, "structure_after_r2SCAN": {"cell_angstrom": [10.5, 10.5, 30.0], "elements": "O Si O O O O O O Si Si O O O Si O O O Si O O Si O O O Si Si O Si Si Si Si O O O O O O Si Si O Si O Si O O O O O Si Si O O O Si O O O Si O O Si O Si O O Si Si O O O O O Hf O O O Hf O O O O O O O O O Hf O Hf O O O O O O O Hf O O O O O Hf O Hf O O O Hf O Hf Hf Hf O O O Hf O Hf Hf O O O Hf Hf O Hf O Hf O O Hf O O O Hf O Hf Hf Hf O Hf O O O O O Ta Al Al Al Ta Ta O O O O Ta O O O O Al O Al O Ta O Ta O O O O O O O Al O O O", "tags": "110000110001111101010001101100011000100010010101110001001001010101101000212111222211222212122122111221111212222212121111211221222122111112122111111111111111111111111111111111111111", "positions_angstrom": [[9.875, 4.036, 11.921], [0.801, 1.141, 9.162], [7.84, 9.416, 5.511], [8.157, 5.403, 7.301], [1.144, 0.239, 5.758], [3.814, 4.537, 5.499], [6.432, 8.726, 10.127], [6.614, 0.848, 9.588], [5.002, 1.686, 6.034], [2.759, 5.348, 6.461], [5.724, 2.92, 5.288], [3.157, 0.492, 12.201], [4.266, 10.131, 9.78], [3.022, 10.122, 10.842], [7.355, 4.649, 11.297], [6.068, 7.297, 12.345], [7.448, 3.324, 8.809], [8.929, 5.068, 11.16], [1.737, 1.59, 7.88], [2.124, 0.767, 14.783], [8.158, 5.497, 5.673], [0.932, 2.723, 5.56], [3.029, 6.828, 5.88], [9.299, 5.055, 9.592], [9.479, 8.117, 11.486], [9.995, 9.21, 8.564], [9.789, 8.46, 9.952], [0.635, 3.008, 11.695], [6.322, 9.556, 6.077], [4.019, 7.942, 6.495], [8.679, 4.283, 8.351], [5.418, 5.692, 9.791], [9.211, 6.545, 11.708], [1.177, 5.092, 6.36], [6.14, 9.698, 7.695], [0.122, 8.522, 5.515], [0.468, 2.025, 12.975], [4.744, 5.787, 8.357], [5.435, 4.437, 5.742], [9.903, 0.354, 8.613], [5.841, 4.467, 10.764], [5.652, 0.36, 5.417], [0.051, 3.935, 6.138], [4.93, 4.649, 12.091], [9.838, 3.474, 7.533], [5.35, 3.083, 10.072], [8.956, 8.503, 7.551], [1.708, 0.11, 10.038], [1.717, 8.201, 12.618], [6.215, 2.272, 8.945], [4.578, 7.365, 7.932], [5.369, 8.294, 5.664], [9.338, 4.465, 5.184], [6.625, 8.726, 11.74], [8.583, 6.984, 5.273], [2.973, 9.179, 6.405], [0.418, 2.325, 10.206], [1.333, 9.26, 6.362], [5.412, 1.902, 7.579], [2.049, 3.788, 11.756], [9.041, 8.372, 5.929], [2.74, 8.615, 11.436], [1.845, 1.586, 6.26], [8.197, 8.87, 12.058], [5.596, 4.886, 7.304], [3.406, 0.984, 13.747], [5.82, 9.952, 9.27], [3.397, 1.702, 5.851], [0.213, 8.681, 12.335], [3.217, 5.222, 8.044], [0.969, 8.95, 7.918], [6.674, 5.241, 5.044], [6.239, 7.478, 24.302], [1.527, 7.068, 19.78], [10.195, 5.739, 24.675], [1.0, 2.154, 20.652], [7.446, 3.227, 15.386], [9.002, 2.187, 21.158], [2.137, 9.235, 24.722], [4.942, 9.227, 24.672], [2.455, 3.98, 22.898], [10.236, 3.991, 22.712], [3.651, 9.285, 21.083], [6.363, 4.132, 16.958], [2.138, 5.73, 24.716], [7.711, 0.481, 22.911], [6.237, 0.478, 24.298], [7.383, 9.232, 24.728], [10.148, 3.783, 20.488], [10.242, 0.482, 22.715], [7.994, 7.395, 14.994], [10.187, 2.243, 24.666], [2.461, 0.48, 22.907], [8.698, 5.914, 17.242], [4.992, 7.472, 22.713], [7.714, 7.485, 22.917], [2.291, 9.398, 19.28], [1.775, 3.897, 14.649], [0.8, 0.474, 18.758], [4.985, 3.977, 22.706], [2.131, 2.234, 24.717], [6.888, 10.067, 15.189], [5.042, 7.623, 20.57], [8.978, 9.178, 21.125], [0.697, 2.262, 14.94], [10.244, 7.496, 22.722], [8.812, 0.351, 19.058], [7.708, 3.986, 22.905], [3.576, 5.729, 23.189], [7.378, 2.232, 24.717], [8.826, 5.735, 23.201], [0.988, 3.984, 24.295], [2.008, 2.326, 18.874], [4.991, 0.474, 22.71], [-0.102, 8.23, 16.006], [4.94, 5.723, 24.667], [3.906, 7.443, 16.983], [9.452, 3.154, 18.744], [7.713, 9.182, 19.423], [7.076, 5.64, 18.216], [4.936, 2.23, 24.664], [3.305, 0.628, 19.269], [3.566, 5.834, 18.038], [0.993, 7.485, 24.305], [0.988, 0.484, 24.3], [3.858, 5.62, 20.854], [3.577, 9.231, 23.194], [7.383, 5.728, 24.726], [8.821, 2.235, 23.192], [7.442, 9.083, 17.434], [10.193, 9.243, 24.686], [3.572, 2.231, 23.187], [4.278, 2.26, 21.151], [6.11, 0.365, 18.927], [5.956, 6.874, 17.166], [9.574, 1.606, 17.521], [9.383, 2.904, 15.646], [6.233, 3.979, 24.294], [10.191, 0.545, 20.569], [8.83, 9.235, 23.206], [2.462, 7.483, 22.91], [4.858, 0.406, 20.568], [0.911, 9.302, 20.745], [9.515, 5.782, 20.94], [1.104, 2.453, 17.118], [4.852, 1.932, 17.093], [2.002, 8.828, 14.096], [5.952, 0.451, 17.02], [9.386, 6.784, 15.893], [4.693, 3.926, 20.662], [5.158, 3.427, 18.024], [1.652, 5.754, 14.514], [-0.169, 7.562, 20.567], [-0.081, 0.414, 15.926], [2.363, 6.77, 15.86], [10.346, 5.782, 14.874], [9.367, 7.897, 19.066], [5.472, 6.016, 13.622], [5.096, 7.39, 14.938], [3.834, 2.509, 13.61], [1.721, 6.593, 12.795], [3.707, 5.336, 13.967], [6.173, 0.451, 13.815], [4.962, 9.329, 16.773], [2.572, 5.609, 19.431], [3.989, 8.18, 18.96], [1.175, 9.494, 15.694], [6.74, 4.927, 14.348], [6.67, 8.295, 15.868], [6.19, 9.276, 20.825], [6.733, 7.064, 19.699], [2.267, 9.081, 17.199], [5.986, 10.024, 12.382], [4.601, 0.275, 14.524], [1.378, 4.337, 19.54], [6.047, 4.161, 19.496], [3.403, 3.932, 12.818], [7.561, 1.577, 16.837], [6.862, 2.025, 14.045], [3.725, 3.447, 19.036]]}, "run_times": ["melt and quench of 2 cells with the learned potential PET-MAD, 64 runs (180 atoms): 3,320 to 6,117 s each on 4 vCPUs (AMD EPYC, Intel Xeon).", "r²SCAN relaxation, 128 runs (180 atoms): 128 to 906 s each on 16 vCPUs (AMD EPYC, Intel Xeon).", "HSE06 single point, 4 runs (180 atoms): 454 to 671 s each on 16 vCPUs (AMD EPYC)."]}